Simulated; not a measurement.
{"series": "A metal's adatom takes a ligand from the terrace and desorbs (the metal and its face: Ta on Ta(110); the element that it takes: Cl; the atoms of that element that it already has: 0; its other ligands, which are O atoms: 1)", "what_changes": "the atoms of that element on the cell's terrace", "about": "These values are gathered from the members' own records, and the series may have further members that aren't given here. A pair of members is compared in the methods that have both. The methods disagree on it if two put it in opposite orders, each by more than any stated margin, and it's otherwise too close to tell if one is within that margin. Signs are counted likewise. A percentage is null where the mean size is within the margin. Agreement between methods doesn't show that they're right.", "quantities": [{"quantity": "the barrier to the ligand's uptake, from the lowest earlier minimum, in eV", "methods_and_checks": ["Plane-wave PAW DFT on slabs in the DFT code, with no zero-point terms. A learned potential proposed the structures, r²SCAN+rVV10 converged them, and any other method is a single point on those. This sort of step hasn't been checked against measurements. In a related check of 14 measured bonds of H, O, Cl and I atoms to metals, r²SCAN+rVV10 overbound by a mean 12% (28% in the four with a halogen), where RPBE erred by 5%. RPBE has no dispersion term, so can put a state that dispersion binds, as it does a large adsorbed molecule, far too high. The methods' agreement is therefore also counted without it. Each member's path starts from just one arrangement. So a difference of several tenths of an eV, or as much as a barrier itself, may only reflect the side from which the ligand comes, or a missed path."], "members": [{"member": "1", "note": "Its own record lists a doubt. It counts from a form of the surface 0.11 eV below the prepared one. One of its adsorbed product's ligands still sits in a hollow of the terrace. The barrier counts from before a move of 3.4 Å to the path's start, whose own saddle wasn't located. ", "r²SCAN+rVV10": 0.49, "rev-vdW-DF2": 0.39, "RPBE": 0.38}, {"member": "4", "note": "Its own record lists a doubt. It counts from a form of the surface 0.17 eV below the prepared one. Its path ends 0.19 eV above the lowest adsorbed product found.", "r²SCAN+rVV10": 0.5, "rev-vdW-DF2": 0.39, "RPBE": 0.43}, {"member": "6", "note": "Its own record lists a doubt. The barrier's saddle is that of the approach across the terrace, with the new bond's atoms still 3.7 Å apart. Its path ends 0.37 eV above the lowest adsorbed product found. The new bond forms over another saddle than the barrier's, which r²SCAN+rVV10 puts at +0.24 eV from the surface before the step.", "r²SCAN+rVV10": 0.46, "rev-vdW-DF2": 0.39, "RPBE": 0.29}], "agreement": {"margin": 0.03, "all methods but RPBE": {"on_each_member's_sign": {"agree": 3, "disagree": 0}, "on_each_pair's_order": {"agree": 0, "disagree": 0, "too_close_to_tell": 3}}, "all methods": {"on_each_member's_sign": {"agree": 3, "disagree": 0}, "on_each_pair's_order": {"agree": 0, "disagree": 0, "too_close_to_tell": 3}}, "rev-vdW-DF2 against r²SCAN+rVV10": {"on_each_member's_sign": {"agree": 3, "disagree": 0}, "on_each_pair's_order": {"agree": 0, "disagree": 0, "too_close_to_tell": 3}, "mean_difference": -0.0933, "mean_absolute_difference_as_percent_of_the_mean_size": 19.3, "mean_absolute_difference_in_changes_between_members_as_percent_of_their_mean_size": null}, "RPBE against r²SCAN+rVV10": {"on_each_member's_sign": {"agree": 3, "disagree": 0}, "on_each_pair's_order": {"agree": 1, "disagree": 0, "too_close_to_tell": 2}, "mean_difference": -0.117, "mean_absolute_difference_as_percent_of_the_mean_size": 24.1, "mean_absolute_difference_in_changes_between_members_as_percent_of_their_mean_size": null}}}, {"quantity": "the reaction energy of the ligand's uptake, to the lowest adsorbed product found, in eV", "methods_and_checks": ["Plane-wave PAW DFT on slabs in the DFT code, with no zero-point terms. A learned potential proposed the structures, r²SCAN+rVV10 converged them, and any other method is a single point on those. This sort of step hasn't been checked against measurements. In a related check of 14 measured bonds of H, O, Cl and I atoms to metals, r²SCAN+rVV10 overbound by a mean 12% (28% in the four with a halogen), where RPBE erred by 5%. RPBE has no dispersion term, so can put a state that dispersion binds, as it does a large adsorbed molecule, far too high. The methods' agreement is therefore also counted without it."], "members": [{"member": "1", "note": "Its own record lists a doubt. It counts from a form of the surface 0.11 eV below the prepared one. One of its adsorbed product's ligands still sits in a hollow of the terrace.", "r²SCAN+rVV10": 0.15, "rev-vdW-DF2": 0.1}, {"member": "4", "note": "Its own record lists a doubt. It counts from a form of the surface 0.17 eV below the prepared one.", "r²SCAN+rVV10": 0.07, "rev-vdW-DF2": -0.02, "RPBE": -0.14}, {"member": "6", "note": "Its own record lists a doubt.", "r²SCAN+rVV10": -0.28, "rev-vdW-DF2": -0.32, "RPBE": -0.76}]}, {"quantity": "the desorption energy of the lowest adsorbed product found, in eV", "methods_and_checks": ["Plane-wave PAW DFT on slabs in the DFT code, with no zero-point terms. A learned potential proposed the structures, r²SCAN+rVV10 converged them, and any other method is a single point on those. This sort of step hasn't been checked against measurements. In a related check of 14 measured bonds of H, O, Cl and I atoms to metals, r²SCAN+rVV10 overbound by a mean 12% (28% in the four with a halogen), where RPBE erred by 5%. RPBE has no dispersion term, so can put a state that dispersion binds, as it does a large adsorbed molecule, far too high. The methods' agreement is therefore also counted without it."], "members": [{"member": "1", "note": "Its own record lists a doubt. One of its adsorbed product's ligands still sits in a hollow of the terrace.", "r²SCAN+rVV10": 6.4, "rev-vdW-DF2": 5.84, "RPBE": 4.5}, {"member": "4", "note": "Its own record lists a doubt.", "r²SCAN+rVV10": 6.21, "rev-vdW-DF2": 5.8, "RPBE": 4.52}, {"member": "6", "note": "Its own record lists a doubt.", "r²SCAN+rVV10": 6.04, "rev-vdW-DF2": 5.65, "RPBE": 4.54}], "agreement": {"margin": 0.03, "all methods but RPBE": {"on_each_member's_sign": {"agree": 3, "disagree": 0}, "on_each_pair's_order": {"agree": 3, "disagree": 0}}, "all methods": {"on_each_member's_sign": {"agree": 3, "disagree": 0}, "on_each_pair's_order": {"agree": 0, "disagree": 1, "too_close_to_tell": 2}}, "rev-vdW-DF2 against r²SCAN+rVV10": {"on_each_member's_sign": {"agree": 3, "disagree": 0}, "on_each_pair's_order": {"agree": 3, "disagree": 0}, "mean_difference": -0.453, "mean_absolute_difference_as_percent_of_the_mean_size": 7.3, "mean_absolute_difference_in_changes_between_members_as_percent_of_their_mean_size": 47.2}, "RPBE against r²SCAN+rVV10": {"on_each_member's_sign": {"agree": 3, "disagree": 0}, "on_each_pair's_order": {"agree": 0, "disagree": 1, "too_close_to_tell": 2}, "mean_difference": -1.7, "mean_absolute_difference_as_percent_of_the_mean_size": 27.3, "mean_absolute_difference_in_changes_between_members_as_percent_of_their_mean_size": 111.1}}}, {"quantity": "the reaction energy, to the product in the gas, in eV", "methods_and_checks": ["Plane-wave PAW DFT on slabs in the DFT code, with no zero-point terms. A learned potential proposed the structures, r²SCAN+rVV10 converged them, and any other method is a single point on those. This sort of step hasn't been checked against measurements. In a related check of 14 measured bonds of H, O, Cl and I atoms to metals, r²SCAN+rVV10 overbound by a mean 12% (28% in the four with a halogen), where RPBE erred by 5%. RPBE has no dispersion term, so can put a state that dispersion binds, as it does a large adsorbed molecule, far too high. The methods' agreement is therefore also counted without it."], "members": [{"member": "1", "note": "Its own record lists a doubt. It counts from a form of the surface 0.11 eV below the prepared one. One of its adsorbed product's ligands still sits in a hollow of the terrace.", "r²SCAN+rVV10": 6.55, "rev-vdW-DF2": 5.94, "RPBE": 4.63}, {"member": "4", "note": "Its own record lists a doubt. It counts from a form of the surface 0.17 eV below the prepared one.", "r²SCAN+rVV10": 6.28, "rev-vdW-DF2": 5.78, "RPBE": 4.38}, {"member": "6", "note": "Its own record lists a doubt.", "r²SCAN+rVV10": 5.75, "rev-vdW-DF2": 5.32, "RPBE": 3.78}], "agreement": {"margin": 0.03, "all methods but RPBE": {"on_each_member's_sign": {"agree": 3, "disagree": 0}, "on_each_pair's_order": {"agree": 3, "disagree": 0}}, "all methods": {"on_each_member's_sign": {"agree": 3, "disagree": 0}, "on_each_pair's_order": {"agree": 3, "disagree": 0}}, "rev-vdW-DF2 against r²SCAN+rVV10": {"on_each_member's_sign": {"agree": 3, "disagree": 0}, "on_each_pair's_order": {"agree": 3, "disagree": 0}, "mean_difference": -0.513, "mean_absolute_difference_as_percent_of_the_mean_size": 8.3, "mean_absolute_difference_in_changes_between_members_as_percent_of_their_mean_size": 22.5}, "RPBE against r²SCAN+rVV10": {"on_each_member's_sign": {"agree": 3, "disagree": 0}, "on_each_pair's_order": {"agree": 3, "disagree": 0}, "mean_difference": -1.93, "mean_absolute_difference_as_percent_of_the_mean_size": 31.2, "mean_absolute_difference_in_changes_between_members_as_percent_of_their_mean_size": 8.7}}}]}